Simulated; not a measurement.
{"formula": "UOBr2", "space_group": "Cm", "property": "electric field gradients and quadrupole couplings", "method": {"name": "r²SCAN+rVV10", "program": "dft", "known_error": "In our tests on 74 crystals, none a known magnet or with a U, 83 quadrupole couplings lay typically 10% from the measured ones, but small ones can be far off, and in four salts with nearly degenerate d orbitals Fe's Mössbauer splittings were mostly 1.6 to 3 times too large."}, "notes": ["The gradients are for atoms at rest. Vzz is the tensor's principal value of largest size. A coupling is the size of eQVzz/h, for the isotope's tabulated quadrupole moment Q (Stone, IAEA, INDC(NDS)-0833, 2021). A site's number counts its element's sites in the structure's order.", "Spin–orbit coupling is left out, which can move the gradients at and beside U. In our tests it moved some heavy elements' by next to nothing, and Bi's in Bi₂Se₃ by over half.", "The gradients are those of the magnetic state, whose order, uneven filling of the orbitals or slight distortion can give a site a gradient or an asymmetry that the structure's symmetry forbids. Where it makes a site's atoms differ, the largest is given. An NQR line leaves out the hyperfine field of that order, which would split it.", "The remaining notes are on the crystal's structure and ground state.", "A partly filled 5f shell has several states in r²SCAN, and a calculation can end in one that is up to 0.1 eV per atom above the lowest, with another gap and another ranking of the magnetic orders.", "The ground state's moments on uranium are the spins alone, without the orbital moments that spin–orbit coupling brings. The real moments on uranium, and their order, may be quite different, or they may vanish.", "r²SCAN puts the filled 5f levels of uranium too high and the empty ones too low, so the real gap may be much wider than r²SCAN's, as it was by 1.5 to 2 eV in our tests of three dioxides.", "The ground state's two gaps alone don't show whether spin–orbit coupling has inverted the bands.", "With spin–orbit coupling a gap in r²SCAN+rVV10 is usually too narrow, unless the bands are inverted, so it needn't be nearer the real one than the gap without.", "r²SCAN+rVV10 can choose the wrong magnetic order, or give one to a crystal that really has none."], "caution": "The crystal's structure or ground state is in some doubt; see the notes after the results.", "structure": {"cell": {"a": 6.653, "b": 3.926, "c": 7.605, "beta": 107.16}, "sites": [["U", "2a", 0, 0, 0], ["O", "2a", 0.3345, 0, 0], ["Br", "2a", 0.5713, 0, 0.7138], ["Br", "2a", 0.7644, 0, 0.286]], "relaxed_in": "r²SCAN+rVV10", "starting_structure": "a calculated one from the Alexandria database"}, "values": {"sites": {"U": {"Vzz_1e21_V_per_m2": null}, "O": {"Vzz_1e21_V_per_m2": -2.68, "asymmetry": 0.23, "isotope": "17O", "quadrupole_coupling_size_MHz": 1.66, "highest_NQR_line_MHz": 0.492}, "Br1": {"Vzz_1e21_V_per_m2": 9.79, "asymmetry": 0.05, "Vzz_axis": "at 44° to its shortest bond (to U)", "isotope": "79Br", "quadrupole_coupling_size_MHz": 73.1, "highest_NQR_line_MHz": 36.5}, "Br2": {"Vzz_1e21_V_per_m2": 9.7, "asymmetry": 0.05, "Vzz_axis": "at 44° to its shortest bond (to U)", "isotope": "79Br", "quadrupole_coupling_size_MHz": 72.4, "highest_NQR_line_MHz": 36.2}}}, "ground_state": {"method": "r²SCAN+rVV10", "program": "dft", "energy_above_hull_meV_per_atom": 3, "magnetic_order": "ferromagnetic", "kind_of_order_is_decided_in_this_method": false}, "notes_on_the_results": {"notes": ["In 10²¹ V/m², Vzz comes out as +44.2 (asymmetry 0.07) at U. That isn't given as a value, since the f shell may be partly filled, and this calculation can't be relied on for which of its orbitals are filled.", "By Löwdin's projections, Br1's p orbital along the axis of Vzz holds 1.70 electrons, and the two across it 1.77 each on average; Br2's p orbital along the axis of Vzz holds 1.70 electrons, and the two across it 1.77 each on average. These counts move charge from anions to cations, so they compare only between sites with like neighbours, and to about 0.03 electron. In our tests an imbalance of under 0.2 electron followed the gradient poorly.", "The remaining notes are on the crystal's structure and ground state.", "The magnetic order is undecided, since an order that lay near or below parallel spins in rougher runs has no final run on this structure.", "A distortion to a lower symmetry shifts atoms by up to 0.04 Å, which is averaged out in the structure that is given."]}, "run_times": {"this_property": ["r²SCAN+rVV10 single point with electric field gradients (16 atoms, 128 k-points, spin-polarised): 9.2 min on 16 vCPUs (Intel Xeon).", "r²SCAN+rVV10 single point (16 atoms, 128 k-points, spin-polarised): 8.2 min on 16 vCPUs (AMD EPYC).", "Together these used 4.7 vCPU-hours."]}}